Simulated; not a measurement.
{"formula": "Sr2YMn2O7", "space_group": "P2_1/m", "property": "plasma frequency and Fermi velocity", "method": {"name": "r²SCAN+U (U = 1.7 eV on Mn)", "program": "The DFT code and BoltzTraP2 26.3.1", "known_error": "In our tests on 28 metals, its plasma frequencies missed the measured ones by 13% in the median and were mostly too high, most of all in the magnets Fe and FeSn, at 1.7 and 2.6 times the measured."}, "notes": ["BoltzTraP2 interpolated the bands from 550 irreducible k-points. The sums over the Fermi surface are at 300 K, without spin–orbit coupling. The plasma frequency is Drude's, unscreened. All electrons are taken to have one mean free path λ, which isn't calculated. Correlations that make electrons heavier are left out.", "These figures depend on the U, and this method can leave a real Mott insulator metallic.", "These are the figures of the magnetic order that is given, and can change much with that order.", "The remaining notes are on the crystal's structure and ground state.", "r²SCAN+U can choose the wrong magnetic order, or give one to a crystal that really has none."], "caution": "The crystal's structure or ground state is in some doubt; see the notes after the results.", "structure": {"cell": {"a": 5.517, "b": 5.441, "c": 10.075, "beta": 105.47}, "sites": [["Sr", "2e", 0.0741, 0.25, 0.1306], ["Sr", "2e", 0.2519, 0.25, 0.4993], ["Y", "2e", 0.455, 0.25, 0.8591], ["Mn", "2e", 0.6527, 0.25, 0.3011], ["Mn", "2e", 0.8504, 0.25, 0.6968], ["O", "2e", 0.5178, 0.25, 0.0899], ["O", "2e", 0.7898, 0.25, 0.4986], ["O", "2e", 0.8843, 0.25, 0.8908], ["O", "4f", 0.1228, 0.0103, 0.7204], ["O", "4f", 0.4128, 0.5036, 0.3111]], "relaxed_in": "r²SCAN+U (U = 1.7 eV on Mn)", "starting_structure": "a calculated one from the Materials Project"}, "values": {"plasma_frequency_eV": 2.61, "rms_fermi_velocity_1e5_m_per_s": 6.47, "resistivity_times_mean_free_path_1e-16_ohm_m2": 47.5, "lowest_plasma_frequency_eV": 0.36, "highest_plasma_frequency_eV": 3.32, "resistivity_times_mean_free_path_along_best_axis_1e-16_ohm_m2": 29.6, "resistivity_times_mean_free_path_along_worst_axis_1e-16_ohm_m2": null, "spin_polarisation_of_current_percent": 100}, "ground_state": {"method": "r²SCAN+U", "program": "dft", "energy_above_hull_meV_per_atom": 15, "magnetic_order": "ferromagnetic", "kind_of_order_is_decided_in_this_method": false}, "notes_on_the_results": {"notes": ["The plasma frequency is 3.32 eV along b, 3.05 along a and 0.36 normal to the ab plane, with a root mean square of 2.61.", "The resistivity times λ is 29.6 × 10⁻¹⁶ Ω m² along b, 34.6 along a and 1800 normal to the ab plane, with a harmonic mean of 47.5. A product of over 999 isn't given as a value, since it is only rough, and the k-mesh's noise can make it far too low.", "The mean plasma frequency is 2.61 eV for the majority spin and 0.00 eV for the minority spin, which add in squares. In these sums the two spins have 0.08 and 0.00 states per eV and atom. With one relaxation time, the current's spin polarisation is 100%, in favour of the majority spin.", "The remaining notes are on the crystal's structure and ground state.", "The magnetic order is undecided, since the lowest states are too close to rank with confidence.", "The crystal comes out as a metal with its U, which suits insulators: a U favours moments, and an order of charges or orbitals that would open a gap can be missed."]}, "run_times": {"this_property": ["r²SCAN+U single point with band energies, 6 runs (24 atoms, 324 k-points, spin-polarised): from 71 s (bands at 84 k-points) to 2.0 min (bands at 320 k-points) on 16 vCPUs (AMD EPYC), summing to 9.2 min.", "BoltzTraP2, band interpolation and Boltzmann transport, 3 runs (24 atoms, 4 bands): from 3 s (218 irreducible k-points) to 5 s (550 irreducible k-points) on 4 vCPUs, summing to 12 s.", "Together these used 2.5 vCPU-hours."]}}